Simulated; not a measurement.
{"formula": "Mn11Ge8", "space_group": "Pnma", "property": "relaxed structure and formation energy", "method": {"name": "r²SCAN", "program": "dft", "known_error": "On magnetic metals in our tests, it missed measured formation enthalpies by 0.08 eV per atom and volumes by 2% on average. Its competing phases and elements may have used one too. Put on one zero, their energies agreed within 0.13 meV per atom in nine of ten, but about one magnetic run in fifty ended in another state."}, "notes": ["A learned potential took the relaxation's first steps, and DFT finished it. No distortion of lower symmetry was looked for, except any that an order of spins or orbitals brings, so the crystal may be unstable against one.", "The hull is built from a list of measured and predicted phases of these elements, in the same method. Most of those were relaxed by a learned potential and then loosely by DFT, which in a few left the potential's cell as it was.", "In our tests the cohesive energies of 22 transition metals missed by 0.4 eV per atom on average, and a compound carries its elements' errors in proportion.", "The states at the Fermi level are averaged over about 0.1 eV.", "A label such as Mn1 counts that element's sites, in the structure's order.", "The formation energy is relative to antiferromagnetic δ-Mn (lower in r²SCAN than its usual form) and diamond Ge.", "Our list of phases has no other structure of this formula, so none was compared.", "r²SCAN can give a metal moments that are too large, or that the real one lacks, and can choose the wrong order.", "r²SCAN's large moments on Mn made several metals' volumes over 5% too large in our tests."], "values": {"formation_energy_eV_per_atom": -0.152, "energy_above_hull_meV_per_atom": 27, "cohesive_energy_eV_per_atom": 3.66, "band_gap_eV": 0.0, "states_at_fermi_level_per_eV_per_atom": 0.45, "unenhanced_sommerfeld_coefficient_mJ_per_K2_per_mol_of_atoms": 1.05, "density_g_per_cm3": 7.35, "volume_Å3_per_atom": 14.1, "magnetic_order": "ferromagnetic", "kind_of_order_is_decided_in_this_method": true, "net_moment_μB_per_formula_unit": 32.62, "dimensions_of_bonding": 3, "is_polar": false, "nearest_neighbours_Å": {"Mn–Ge": 2.43, "Mn–Mn": 2.5}, "neighbours": {"Mn1": "6 Ge at 2.44 to 2.88 Å and 6 Mn at 2.65 to 3.08 Å", "Mn2": "7 Ge at 2.53 to 2.76 Å and 8 Mn at 3.04 to 3.19 Å", "Mn3": "6 Ge at 2.43 to 2.71 Å and 5 Mn (1 at 2.76, 2 at 2.92 and 2 at 2.99 Å)", "Mn4": "7 Ge at 2.65 to 2.78 Å and 9 Mn at 3.05 to 3.27 Å", "Mn5": "6 Ge at 2.44 to 2.72 Å and 7 Mn at 2.76 to 3.10 Å", "Mn6": "6 Ge at 2.44 to 2.86 Å and 5 Mn (1 at 2.65, 2 at 2.92 and 2 at 3.05 Å)", "Mn7": "7 Ge at 2.52 to 2.78 Å and 4 Mn (2 at 2.98 and 2 at 3.01 Å)", "Mn8": "8 Mn (2 at 2.52 to 2.55 and 6 at 2.92 to 3.17 Å) and 6 Ge at 2.52 to 2.60 Å", "Mn9": "5 Ge at 2.47 to 2.56 Å and 8 Mn (2 at 2.50 to 2.57 and 6 at 2.92 to 3.06 Å)", "Ge1 and Ge4": "9 Mn at 2.43 to 2.78 Å and 2 Ge at 2.94 to 2.97 Å", "Ge2": "10 Mn at 2.47 to 2.88 Å", "Ge3 and Ge5": "8 Mn at 2.52 to 2.72 Å and 2 Ge at 2.94 to 2.97 Å", "Ge6": "9 Mn at 2.44 to 2.76 Å", "Ge7": "7 Mn at 2.48 to 2.68 Å and 2 Ge at 2.49 and 2.59 Å"}, "lowest_mixture_of_other_formulas": [{"formula": "Mn5Ge3", "space_group": "P6_3/mcm", "share_of_atoms": 0.926, "formation_energy_eV_per_atom": -0.193, "structure_is_from": "the Materials Project"}, {"formula": "Ge", "share_of_atoms": 0.074}], "energy_above_that_mixture_meV_per_atom": 27}, "measured": ["Measured: density 7.38 g/cm³ (orthorhombic).", "Measured: saturation moment per atom 0.029 μB (Mn11Cr8 type, ferromagnetic state above 150 K)."], "structure": {"cell": {"a": 13.231, "b": 5.074, "c": 15.958}, "sites": [["Mn", "4c", 0.044, 0.25, 0.0974], ["Mn", "4c", 0.1312, 0.25, 0.5419], ["Mn", "4c", 0.1896, 0.25, 0.2483], ["Mn", "4c", 0.2506, 0.25, 0.9708], ["Mn", "4c", 0.3639, 0.25, 0.1532], ["Mn", "4c", 0.3748, 0.25, 0.4914], ["Mn", "4c", 0.4331, 0.25, 0.6975], ["Mn", "8d", 0.0595, 0.0016, 0.3793], ["Mn", "8d", 0.1342, 0.5036, 0.8263], ["Ge", "4c", 0.0057, 0.25, 0.2473], ["Ge", "4c", 0.0492, 0.25, 0.9382], ["Ge", "4c", 0.0833, 0.25, 0.6953], ["Ge", "4c", 0.2244, 0.25, 0.403], ["Ge", "4c", 0.2967, 0.25, 0.8075], ["Ge", "4c", 0.4436, 0.25, 0.0155], ["Ge", "8d", 0.2117, 0.5049, 0.1131]], "relaxed_in": "r²SCAN", "before_relaxation": {"source": "a calculated one from the Materials Project", "space_group": "Pnma", "cell": {"a": 12.969, "b": 5.004, "c": 15.686}, "sites": [["Mn", "4c", 0.0464, 0.25, 0.0936], ["Mn", "4c", 0.1304, 0.25, 0.5417], ["Mn", "4c", 0.1949, 0.25, 0.2478], ["Mn", "4c", 0.252, 0.25, 0.9692], ["Mn", "4c", 0.3651, 0.25, 0.1571], ["Mn", "4c", 0.377, 0.25, 0.4948], ["Mn", "4c", 0.4332, 0.25, 0.6943], ["Mn", "8d", 0.0602, 0.0012, 0.3792], ["Mn", "8d", 0.135, 0.5073, 0.8245], ["Ge", "4c", 0.009, 0.25, 0.2446], ["Ge", "4c", 0.0517, 0.25, 0.9368], ["Ge", "4c", 0.0845, 0.25, 0.6961], ["Ge", "4c", 0.2259, 0.25, 0.4037], ["Ge", "4c", 0.295, 0.25, 0.8045], ["Ge", "4c", 0.444, 0.25, 0.0165], ["Ge", "8d", 0.2136, 0.5033, 0.1121]]}}, "notes_on_the_results": {"notes": ["The relaxed crystal is itself among the listed phases, one from the Materials Project, and the Materials Project or the COD lists a sample in its space group."]}, "run_times": {"relaxation_and_ground_state": ["The learned potential PET-OMat, first guess at the structure, which DFT may not use (76 atoms): 9 s on 4 vCPUs (Intel Xeon).", "r²SCAN single point, 25 runs (spin-polarised): from 61 s (76 atoms, 12 k-points) to 8.6 min (76 atoms, 84 k-points) on 16 vCPUs, summing to 80 min.", "r²SCAN single point, 6 runs (76 atoms, spin-polarised): from 5 s (40 k-points, light settings) to 7 s (80 k-points) on one H100 GPU, summing to 36 s.", "r²SCAN single point, 8 runs (76 atoms, spin-polarised): from 2.5 min (12 k-points) to 11 min (40 k-points, light settings) on 4 vCPUs, summing to 44 min.", "r²SCAN relaxation, 4 runs (76 atoms, 40 k-points, spin-polarised): from 4.4 min (5 steps) to 18 min (9 steps) on 16 vCPUs, summing to 34 min.", "r²SCAN relaxation (76 atoms, 40 k-points, spin-polarised, 6 steps): 10 s on one H100 GPU.", "r²SCAN single point with band energies (76 atoms, 80 k-points, bands at 77 k-points, spin-polarised): 9.2 min on 16 vCPUs (AMD EPYC).", "Together these used 36 vCPU-hours and 46 s of an H100."]}}